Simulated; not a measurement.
{"formula": "Al2SnO5", "space_group": "Cmcm", "property": "lattice thermal conductivity", "of": {"temperature_K": 300}, "method": {"name": "harmonic phonons by finite displacements in r²SCAN", "program": "Our DFT code for the forces and phonopy 4.13 for the interpolation, with our own scripts for the force constants and sums", "known_error": "In our tests of r²SCAN, 11 of 136 crystals with a measured structure had an imaginary mode, and in 7 crystals whose lowest mode was at 20i to 73i cm⁻¹, VASP's lay within 9 cm⁻¹ of it."}, "notes": ["Wavevectors q are in the reciprocal axes of the conventional cell.", "The values leave out spin–orbit coupling.", "The remaining notes are on the crystal's structure and ground state.", "The gap in r²SCAN is typically 20 to 30% too narrow, by our tests."], "caution": "Some of these results are doubtful; see the notes after them.", "structure": {"cell": {"a": 3.637, "b": 9.571, "c": 10.057}, "sites": [["Al", "8f", 0, 0.1361, 0.0528], ["Sn", "4c", 0, 0.8133, 0.25], ["O", "4c", 0, 0.2226, 0.25], ["O", "8f", 0, 0.0435, 0.6097], ["O", "8f", 0, 0.3102, 0.5659]], "relaxed_in": "r²SCAN", "starting_structure": "a calculated one from the Alexandria database"}, "values": {"conductivity_W_per_m_K": null}, "ground_state": {"method": "r²SCAN", "program": "our DFT code", "energy_above_hull_meV_per_atom": 98, "magnetic_order": "none"}, "notes_on_the_results": {"notes": ["No conductivity was calculated, since the Boltzmann equation needs every phonon to be real.", "There are imaginary modes at 2 of the 7 wavevectors that were calculated. The lowest calculated mode is 70i cm⁻¹ at q = (2/5, 4/5, 0). It has 65% of its kinetic energy on O, 23% on Al and 12% on Sn. O moves furthest. So the crystal would distort at 0 K, unless zero-point motion prevents it. Heat can make such a structure stable, which harmonic phonons can't show."]}, "run_times": {"this_property": ["Our DFT code, r²SCAN single point, 18 runs (16 atoms): from 10 s (60 k-points) to 22 s (64 k-points) on 4 vCPUs (AMD EPYC), summing to 4.6 min.", "Our DFT code, r²SCAN single point, 62 runs: from 8 s (32 atoms, 32 k-points) to 34 s (80 atoms, 12 k-points) on 16 vCPUs (AMD EPYC), summing to 14 min.", "Our DFT code, r²SCAN DFPT permittivity and Born charges with their ground state (16 atoms, 80 k-points, further k-points of its own for the field's response): 3 s on one H100 GPU.", "phonopy, phonon spectrum and thermal properties from given force constants (16 atoms): 4 s on 4 vCPUs (AMD EPYC).", "phonopy, phonon density of states from given force constants (16 atoms): 2 s on 4 vCPUs (AMD EPYC).", "Together these used 4.2 vCPU-hours and 3 s of an H100."]}}